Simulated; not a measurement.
{"formula": "Y7Ir2Bi2", "space_group": "Imm2", "property": "electric field gradients and quadrupole couplings", "method": {"name": "r²SCAN", "program": "dft", "known_error": "These runs use the DFT code's usual PAW data, as the ground state did."}, "notes": ["Spin–orbit coupling is left out, which can move the gradients at and beside Ir and Bi. In our tests it moved some heavy elements' by next to nothing, and Bi's in Bi₂Se₃ by over half.", "The gradients are those of the magnetic state, whose order, uneven filling of the orbitals or slight distortion can give a site a gradient or an asymmetry that the structure's symmetry forbids. Where it makes a site's atoms differ, the largest is given. An NQR line leaves out the hyperfine field of that order, which would split it.", "The remaining notes are on the crystal's structure and ground state.", "r²SCAN can give a metal moments that are too large, or that the real one lacks, and can choose the wrong order."], "caution": "Some of these results are doubtful; see the notes after them.", "structure": {"cell": {"a": 4.036, "b": 15.979, "c": 9.439}, "sites": [["Y", "2a", 0, 0, 0], ["Y", "4d", 0, 0.1286, 0.411], ["Y", "4d", 0, 0.3125, 0.6212], ["Y", "4d", 0, 0.3532, 0.2611], ["Ir", "4d", 0, 0.2416, 0.9248], ["Bi", "2a", 0, 0, 0.6652], ["Bi", "2b", 0, 0.5, 0.7543]], "relaxed_in": "r²SCAN", "starting_structure": "a calculated one from the Alexandria database"}, "values": {"sites": {"Y1": {"Vzz_1e21_V_per_m2": 2.74, "asymmetry": 0.83}, "Y2": {"Vzz_1e21_V_per_m2": 6.46, "asymmetry": 0.42}, "Y3": {"Vzz_1e21_V_per_m2": -1.48, "asymmetry": 0.04}, "Y4": {"Vzz_1e21_V_per_m2": 5.25, "asymmetry": 0.18}, "Ir": {"Vzz_1e21_V_per_m2": -23.4, "asymmetry": 0.94, "isotope": "191Ir", "quadrupole_coupling_size_MHz": 461, "highest_NQR_line_MHz": 262}, "Bi1": {"Vzz_1e21_V_per_m2": 7.65, "asymmetry": 0.51, "Vzz_axis": "along b", "isotope": "209Bi", "quadrupole_coupling_size_MHz": 78.1, "highest_NQR_line_MHz": 12.7}, "Bi2": {"Vzz_1e21_V_per_m2": -11.1, "asymmetry": 0.6, "Vzz_axis": "along a", "isotope": "209Bi", "quadrupole_coupling_size_MHz": 114, "highest_NQR_line_MHz": 18.4}}}, "ground_state": {"method": "r²SCAN", "program": "dft", "energy_above_hull_meV_per_atom": 78, "magnetic_order": "ferromagnetic"}, "notes_on_the_results": {"notes": ["The gradients are for atoms at rest. Vzz is the tensor's principal value of largest size. A coupling is the size of eQVzz/h, for the isotope's tabulated quadrupole moment Q (Stone, IAEA, INDC(NDS)-0833, 2021, and for Bi arXiv:2503.19488). A site's number counts its element's sites in the structure's order.", "By Löwdin's projections in the DFT code, Bi1's p orbital along the axis of Vzz holds 1.30 electrons, and the two across it 1.34 each on average; Bi2's p orbital along the axis of Vzz holds 1.33 electrons, and the two across it 1.30 each on average. These counts move charge from anions to cations, so they compare only between sites with like neighbours, and to about 0.03 electron. In our tests an imbalance of under 0.2 electron followed the gradient poorly.", "The gradient at Ir is less sure than the known error says.", "At Y1, Y2, Y3, Y4 and Ir, a coarser mesh of k-points may change the gradient by up to a quarter, or by 0.04 × 10²¹ V/m² where it is small.", "Where the asymmetry is near 1, Vzz's sign and axis say little."]}, "run_times": {"this_property": ["r²SCAN single point with electric field gradients (11 atoms, 640 k-points, spin-polarised): 1.7 min on 16 vCPUs (Intel Xeon).", "r²SCAN single point with electric field gradients on a coarser k-mesh as a check (11 atoms, 288 k-points, spin-polarised): 12 min on 4 vCPUs (Intel Xeon).", "r²SCAN single point (11 atoms, 576 k-points, spin-polarised): 2.4 min on 16 vCPUs (AMD EPYC).", "Together these used 1.9 vCPU-hours."]}}